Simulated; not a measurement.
{"formula": "AgIn2AsS2", "space_group": "I-4m2", "property": "point defect", "of": {"defect": "As vacancy"}, "method": {"name": "DD-RSH-CAM supercell at one k-point, with the atoms held where r²SCAN+rVV10 left them after a search in PBEsol, and corrected for its size", "program": "VASP 6.6.1, with our DFT code for the band gap and the permittivities, and pydefect 0.10.1 for the correction", "known_error": "Seven anion vacancies' levels were 0.2 eV from measured ones on average."}, "notes": ["Those differ slightly, which adds to the error of any difference between the runs, and can by itself fail a check.", "The remaining notes are on the crystal's structure and ground state.", "r²SCAN+rVV10 puts Cu's and Ag's filled d levels too high, so such a compound's gap is typically 0.6 to 1.1 eV too narrow, and can close."], "caution": "Some of these results are doubtful; see the notes after them.", "structure": {"cell": {"a": 4.153, "c": 17.762}, "sites": [["Ag", "2a", 0, 0, 0], ["In", "4e", 0, 0, 0.3378], ["As", "2c", 0, 0.5, 0.25], ["S", "4f", 0, 0.5, 0.5826]], "relaxed_in": "r²SCAN+rVV10", "starting_structure": "a calculated one, made by putting other elements into a structure from the Materials Project or the Crystallography Open Database and relaxing it with the learned potential PET-OMat"}, "values": {"host_band_gap_eV": 0.99, "further_charges_may_be_stable": true}, "ground_state": {"method": "r²SCAN+rVV10", "program": "our DFT code", "energy_above_hull_meV_per_atom": 54, "magnetic_order": "none"}, "notes_on_the_results": {"notes": ["Charges from +3 to −3 were calculated, in a supercell of 54 atoms whose images lie 12.5 Å apart. There, at one mean-value k-point, away from Γ, VASP relaxed 18 defect structures with PBEsol, and then, with r²SCAN+rVV10, the best at each charge that the defect held. A relaxation stops, often at its first step in the second functional, once it is predicted to gain under 4 meV more in the first or 8 meV in the second, and that gain is counted. One that runs out of steps may have up to 50 meV left. The size correction (after Kumagai and Oba) uses a static permittivity of 9.9 to 12.2 by axis, from our DFT code's perturbation theory with r²SCAN. That functional gives this crystal a direct gap of only 0.28 eV, so the permittivity is a rough one, from a coarse k-mesh that avoids the points of high symmetry.", "VASP then ran DD-RSH-CAM on two of the defect's structures and on the perfect cell, with the atoms held. Those are the states that were stable in r²SCAN or might become so, and the hybrid hasn't tested any other charge. The valence-band top is the perfect cell's highest level, moved by r²SCAN's step from its k-point to the true top, and the gap of 1.0 eV is DD-RSH-CAM's by our DFT code. DD-RSH-CAM's share of exact exchange falls from 100% at short range to 11% at long range, which is the inverse of the crystal's electronic permittivity, and is half way between at 0.4 Å.", "As the Fermi level rises through the gap, the defect's charge goes from +1 to −1. (+1/−1) lies 0.71 eV above the valence-band top and 0.29 eV below the conduction-band bottom. It takes more than one electron at once (negative U), and there the charge 0 lies 0.28 eV higher by a hydrogen-like estimate.", "Counting from the valence-band top, the study from r²SCAN+rVV10's energies, in HSE06's gap of 0.8 eV, has (+1/−1) at 0.41 eV. That puts (+1/−1) 0.39 eV below HSE06's conduction-band bottom.", "At a charge of +1, its 4 nearest In (at first 2.60 Å away) move by up to 0.6 Å outwards and 0.4 Å inwards. At a charge of −1, its 4 nearest In (at first 2.60 Å away) move about 0.35 Å inwards.", "The study in r²SCAN has these doubts, which the hybrid hasn't tested. With the Fermi level at the valence-band top, S on As's site and a distant vacancy of S together cost 0.9 eV less, so there this vacancy may turn into such a pair."]}, "run_times": {"this_property": ["Our DFT code, r²SCAN DFPT permittivity and Born charges with their ground state (6 atoms, 243 k-points, 1,125-point k-mesh for the density and further k-points of its own for the field's response): 31 s on 16 vCPUs (AMD EPYC).", "Our DFT code, RPA@r²SCAN dielectric matrix at one q-point with its ground state (6 atoms, 9 k-points, 639 empty bands, 150 eV screening cutoff): 17 s on 16 vCPUs (AMD EPYC).", "Our DFT code, DD-RSH-CAM single point, 2 runs (6 atoms, 147 k-points): 51 to 62 s each on 16 vCPUs (AMD EPYC).", "Our DFT code, DD-RSH-CAM's screened stand-in single point with band energies (6 atoms, 147 k-points, bands at 3 k-points): 1.8 min on 16 vCPUs (AMD EPYC).", "Our DFT code, r²SCAN single point, 2 runs (6 atoms): 6 s (64 k-points) and 10 s (243 k-points) on 4 vCPUs (Intel Xeon).", "Our DFT code, r²SCAN single point with band energies, 3 runs (6 atoms, 144 k-points): from 9 s (bands at 3 k-points) to 32 s (bands at 87 k-points) on 4 vCPUs, summing to 57 s.", "Our DFT code, HSE06 single point, 2 runs (6 atoms, 147 k-points): 35 to 60 s each on 16 vCPUs (AMD EPYC).", "Our DFT code, HSE06 single point with band energies (6 atoms, 147 k-points, bands at 3 k-points): 84 s on 16 vCPUs (AMD EPYC).", "Our DFT code, r²SCAN single point with band energies (6 atoms, 147 k-points, bands at 4 k-points): 7 s on 4 vCPUs (AMD EPYC).", "Our DFT code, r²SCAN DFPT permittivity and Born charges with their ground state (6 atoms, 64 k-points): 3.4 min on 4 vCPUs (AMD EPYC).", "Our DFT code, r²SCAN DFPT Γ-point phonons with their ground state (6 atoms, 64 k-points): 12 min on 4 vCPUs (AMD EPYC).", "pydefect, finite-size charge corrections, 21 runs: 2 to 3 s each on 4 vCPUs, summing to 44 s.", "Its runs, timed or not, include those on the perfect crystal, and the semilocal search for the defect's structures."]}}